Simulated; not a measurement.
{"material": "amorphous SiO₂/largely crystalline HfO₂ with an oxide layer of 75% Ba and 25% Eu", "family": "dipole layers between amorphous silica and largely crystalline hafnia", "design": {"dopant": "Eu", "codopant": "Ba", "share": 75}, "added_cations_1e14_per_cm2": {"Ba": 5.44, "Eu": 1.81}, "method": "Learned potentials made this structure. NEP89 quenched the two films, and PET-MAD relaxed them, and then, with every mass set to 25 u, melted the middle of the stack at 5000 K, held it at 3200 K for 4.5 ps, cooled it to 1400 K in 9 ps and then to 100 K, and relaxed it. r²SCAN in VASP at 420 eV (PAW, Γ point, dipole correction) then relaxed it for up to 12 steps, towards 0.12 eV/Å. Atoms tagged 0 stayed where the potentials put them, and those tagged 2 moved as one body. A threshold shift is the vacuum step of a blank, which is the same stack with a layer of HfO₂, less this stack's. The learned potential is poor for open 4f shells, so it melted Y in place of Eu, and only the DFT relaxation tells the two apart. There Eu is trivalent, with its 4f electrons held in the core, so their levels are left out of the gap. Our DFT code has no PAW file of Eu, Gd or Yb with 4f in the core, so VASP calculated these cells. The undoped ones are our DFT code's.", "check_against_measurements": "This method missed its check: for six elements, differences between mean shifts were 0.32 V off, where 0.25 was allowed and predicting no change gives 0.44. That supports a large change's direction, and not its size. The other quantities are unchecked. No measured shift was compared for Ba. No measured shift was compared for Eu.", "limits": "There is no silicon channel, gate metal or fixed charge, and the layer was put at the interface by hand. The potentials have no explicit long-range electrostatics. PET-MAD's energies favour large dipoles more than r²SCAN's do, so it probably exaggerates differences between layers. The slab's free faces can set its gap. The melt's height is fixed by an assumed volume for each oxide, which the added thickness mostly repeats.", "note": "This is one small glass. Its step scatters from glass to glass by 0.6 to 1.2 V, depending on the layer, so only the mean of many is a prediction. A state's shares are of its weight inside VASP's PAW spheres, and another division would give other shares.", "zero_of_the_shifts": "The blank only adds HfO₂ to HfO₂, which should shift nothing, yet its vacuum step lies 0.26 ± 0.05 V from that of the stack with no layer, for an unknown cause. So the zero of these shifts is unsure by about that much, and those from the blank were mostly more negative than the measured ones.", "threshold_shift_of_all_cells_V": {"mean": -1.198, "standard_error": 0.086, "cells": 127, "mean_from_the_stack_with_no_layer": -0.934}, "r2SCAN": {"vacuum_step_hafnia_less_silica_eV": -1.635, "slab_gap_eV": 3.121, "highest_filled_state_shares": {"Si": 0.0, "O": 0.9, "Hf": 0.0, "Eu": 0.03, "Ba": 0.07}, "lowest_empty_state_shares": {"Si": 0.0, "O": 0.14, "Hf": 0.86, "Eu": 0.0, "Ba": 0.0}, "threshold_shift_V": 0.107, "largest_force_left_eV_per_angstrom": 0.116, "dopants": {"Ba": {"effective_coordination_number": 5.82, "oxygen_bond_angstrom": 2.704, "share_of_its_oxygens_on_Si": 0.55, "share_of_its_oxygens_on_Hf": 0.62}, "Eu": {"effective_coordination_number": 5.52, "oxygen_bond_angstrom": 2.332, "share_of_its_oxygens_on_Si": 0.67, "share_of_its_oxygens_on_Hf": 0.25}}, "Si_O_Si_bridges": 41, "oxygens_on_one_Si": 14, "O_O_bonds": 0}, "structure_from_the_learned_potentials": {"cell_angstrom": [10.5, 10.5, 30.0], "elements": "Si O O O O O O O O O Si O Si O O Si Si Si O O O O Si O O O O O Si O O Si O O O Si Si O O O O O O O O Si O Si O O Si Si Si O Si Si Si Si O O Si O O Si O O O Si O O Si O O O Hf Hf Hf O O Hf Hf O O O O Hf O O O Hf O O Hf O O O Hf O O Hf Hf Hf O Hf O O O O Hf O Hf O O O Hf Hf O O O O Hf O Hf O Hf O O O O Hf O O O O O O O Hf O O O O Hf Hf O Eu O O Ba O O Ba Eu Ba Ba O Ba O O O Ba", "tags": "10111111100010110000100100100100111111000100100010111111100011001100011121121111111122221112121212122121122122222111212221212212122211211121122211111111111111111", "positions_angstrom": [[6.609, 4.318, 11.663], [1.604, 3.578, 8.798], [9.881, 4.016, 10.344], [1.585, 2.938, 11.24], [7.697, 5.43, 12.141], [9.047, 1.741, 9.516], [7.528, 10.23, 12.706], [5.751, 4.743, 10.393], [5.65, 9.604, 10.758], [5.848, 6.997, 9.161], [1.526, 3.075, 7.265], [8.261, 9.441, 5.534], [9.068, 2.693, 10.767], [1.726, 1.472, 7.2], [9.846, 6.919, 12.149], [0.625, 7.951, 12.288], [8.939, 3.014, 6.18], [4.393, 4.19, 7.207], [9.164, 0.213, 7.657], [5.529, 4.785, 6.149], [4.212, 1.312, 10.704], [5.599, 0.946, 6.363], [9.341, 0.075, 6.04], [9.859, 1.877, 11.958], [7.541, 5.536, 7.718], [2.897, 3.779, 6.602], [3.735, 10.399, 15.973], [0.413, 10.182, 5.778], [8.28, 0.438, 8.978], [0.442, 8.7, 13.707], [4.138, 5.215, 8.44], [7.196, 8.347, 6.166], [1.43, 5.544, 10.449], [8.199, 9.808, 10.137], [0.975, 0.566, 10.243], [0.956, 1.459, 11.605], [1.545, 9.603, 9.743], [7.379, 7.937, 11.899], [1.435, 9.415, 8.018], [3.192, 10.084, 6.129], [8.231, 4.339, 5.477], [7.572, 3.044, 11.247], [5.116, 2.912, 7.903], [6.744, 0.899, 8.692], [8.425, 6.698, 9.878], [7.1, 5.345, 6.159], [7.702, 2.66, 7.204], [7.386, 6.855, 8.662], [3.059, 9.45, 10.247], [7.171, 6.848, 5.479], [0.998, 4.031, 10.189], [4.85, 5.884, 9.692], [4.965, 10.332, 14.941], [1.995, 7.046, 12.513], [4.392, 10.388, 10.017], [8.398, 6.742, 11.495], [7.125, 9.457, 11.336], [1.708, 10.411, 6.761], [7.702, 8.119, 7.696], [9.097, 1.572, 5.388], [3.25, 6.24, 17.406], [4.792, 5.868, 16.901], [4.488, 10.1, 8.358], [6.295, 1.896, 7.501], [0.713, 8.601, 10.767], [1.786, 1.05, 12.89], [5.653, 8.899, 6.184], [4.717, 10.113, 6.749], [10.487, 3.394, 6.691], [3.18, 4.713, 12.279], [2.604, 5.944, 11.477], [3.828, 6.63, 10.667], [4.727, 5.944, 24.611], [1.14, 5.982, 20.948], [5.1, 5.905, 19.255], [6.166, 9.447, 23.085], [10.476, 2.224, 19.192], [6.401, 0.102, 15.866], [1.275, 7.645, 18.983], [7.604, 0.827, 20.41], [2.615, 7.762, 20.483], [5.535, 8.848, 14.467], [6.376, 2.374, 21.01], [6.329, 5.947, 20.992], [2.285, 5.946, 24.56], [0.915, 2.446, 23.079], [9.978, 9.446, 24.611], [5.051, 0.697, 22.793], [3.114, 4.922, 18.434], [8.006, 1.31, 16.852], [8.79, 0.262, 15.258], [10.3, 7.696, 22.797], [7.58, 9.278, 14.542], [5.052, 7.695, 22.798], [3.49, 3.359, 14.815], [10.301, 4.197, 22.795], [0.228, 9.44, 19.009], [2.285, 2.447, 24.553], [3.685, 5.918, 20.722], [8.832, 4.195, 24.188], [6.169, 2.446, 23.09], [7.384, 4.101, 20.492], [9.978, 5.946, 24.611], [7.624, 7.587, 20.439], [3.671, 9.553, 20.268], [5.051, 4.195, 22.797], [2.327, 0.694, 22.598], [9.454, 0.358, 19.734], [0.916, 5.947, 23.085], [2.285, 9.45, 24.558], [3.579, 4.194, 24.186], [7.536, 2.449, 24.567], [7.579, 4.192, 22.604], [6.953, 0.84, 18.523], [2.381, 4.218, 20.382], [10.402, 6.103, 19.185], [7.579, 0.702, 22.604], [1.138, 2.392, 20.987], [7.578, 7.696, 22.603], [4.726, 9.445, 24.609], [3.579, 0.694, 24.183], [6.24, 4.321, 18.86], [6.166, 5.945, 23.087], [9.83, 1.993, 17.327], [3.58, 7.694, 24.187], [7.536, 9.45, 24.558], [6.802, 9.456, 20.814], [2.329, 4.198, 22.599], [1.203, 9.418, 20.938], [8.83, 7.696, 24.187], [9.98, 2.445, 24.608], [10.3, 0.696, 22.793], [8.689, 5.653, 20.108], [1.462, 0.716, 18.879], [4.727, 2.444, 24.612], [3.487, 2.517, 19.998], [2.234, 6.628, 16.256], [2.633, 0.78, 20.534], [7.536, 5.947, 24.56], [6.488, 7.332, 18.815], [8.74, 2.726, 20.052], [2.328, 7.696, 22.603], [0.916, 9.446, 23.083], [8.832, 0.696, 24.188], [0.197, 9.31, 17.035], [3.68, 2.519, 12.74], [8.426, 7.672, 15.226], [9.307, 8.059, 19.545], [5.13, 9.473, 18.084], [5.723, 3.849, 12.892], [4.96, 0.964, 13.808], [4.435, 2.835, 16.942], [0.137, 7.604, 15.788], [7.371, 2.069, 13.695], [4.108, 5.851, 14.291], [9.916, 6.127, 17.282], [1.117, 0.64, 15.337], [7.213, 2.919, 16.181], [3.693, 7.38, 18.558], [0.696, 4.147, 19.122], [7.547, 5.545, 16.668]]}, "structure_after_r2SCAN": {"cell_angstrom": [10.5, 10.5, 30.0], "elements": "Si O O O O O O O O O Si O Si O O Si Si Si O O O O Si O O O O O Si O O Si O O O Si Si O O O O O O O O Si O Si O O Si Si Si O Si Si Si Si O O Si O O Si O O O Si O O Si O O O Hf Hf Hf O O Hf Hf O O O O Hf O O O Hf O O Hf O O O Hf O O Hf Hf Hf O Hf O O O O Hf O Hf O O O Hf Hf O O O O Hf O Hf O Hf O O O O Hf O O O O O O O Hf O O O O Hf Hf O Eu O O Ba O O Ba Eu Ba Ba O Ba O O O Ba", "tags": "10111111100010110000100100100100111111000100100010111111100011001100011121121111111122221112121212122121122122222111212221212212122211211121122211111111111111111", "positions_angstrom": [[6.607, 4.294, 11.681], [1.604, 3.578, 8.798], [9.868, 4.024, 10.351], [1.55, 2.903, 11.23], [7.713, 5.394, 12.146], [9.044, 1.748, 9.5], [7.506, 10.182, 12.661], [5.731, 4.765, 10.44], [5.642, 9.517, 10.726], [5.848, 6.997, 9.161], [1.526, 3.075, 7.265], [8.261, 9.441, 5.534], [9.047, 2.697, 10.749], [1.726, 1.472, 7.2], [9.88, 6.83, 12.128], [0.628, 7.906, 12.241], [8.939, 3.014, 6.18], [4.393, 4.19, 7.207], [9.164, 0.213, 7.657], [5.529, 4.785, 6.149], [4.253, 1.268, 10.694], [5.599, 0.946, 6.363], [9.341, 0.075, 6.04], [9.82, 1.866, 11.942], [7.541, 5.536, 7.718], [2.897, 3.779, 6.602], [3.781, 10.09, 15.934], [0.413, 10.182, 5.778], [8.28, 0.438, 8.978], [0.401, 8.671, 13.641], [4.138, 5.215, 8.44], [7.196, 8.347, 6.166], [1.434, 5.525, 10.455], [8.199, 9.782, 10.11], [0.933, 0.529, 10.232], [0.907, 1.427, 11.59], [1.53, 9.58, 9.724], [7.437, 7.911, 11.914], [1.435, 9.415, 8.018], [3.192, 10.084, 6.129], [8.231, 4.339, 5.477], [7.546, 3.028, 11.213], [5.116, 2.912, 7.903], [6.744, 0.899, 8.692], [8.428, 6.683, 9.873], [7.1, 5.345, 6.159], [7.702, 2.66, 7.204], [7.386, 6.855, 8.662], [3.04, 9.437, 10.239], [7.171, 6.848, 5.479], [0.987, 4.018, 10.187], [4.844, 5.889, 9.691], [4.995, 10.1, 14.871], [1.998, 7.019, 12.516], [4.397, 10.342, 10.007], [8.424, 6.69, 11.487], [7.122, 9.413, 11.294], [1.708, 10.411, 6.761], [7.702, 8.119, 7.696], [9.097, 1.572, 5.388], [3.307, 5.866, 17.303], [4.862, 5.525, 16.819], [4.488, 10.1, 8.358], [6.295, 1.896, 7.501], [0.704, 8.549, 10.727], [1.728, 0.985, 12.869], [5.653, 8.899, 6.184], [4.717, 10.113, 6.749], [10.487, 3.394, 6.691], [3.197, 4.684, 12.248], [2.615, 5.928, 11.472], [3.814, 6.642, 10.655], [4.832, 5.505, 24.458], [1.211, 5.559, 20.806], [5.171, 5.5, 19.135], [6.271, 9.008, 22.932], [10.539, 1.801, 19.082], [6.45, -0.19, 15.771], [1.331, 7.23, 18.853], [7.693, 0.4, 20.279], [2.678, 7.342, 20.342], [5.54, 8.637, 14.307], [6.469, 1.944, 20.877], [6.4, 5.519, 20.854], [2.39, 5.507, 24.407], [1.021, 2.007, 22.926], [10.083, 9.007, 24.458], [5.156, 0.258, 22.64], [3.146, 4.538, 18.3], [8.081, 0.952, 16.746], [8.827, -0.014, 15.129], [10.405, 7.257, 22.644], [7.596, 9.048, 14.399], [5.157, 7.256, 22.645], [3.493, 3.281, 14.79], [10.406, 3.758, 22.642], [0.282, 9.021, 18.915], [2.39, 2.007, 24.4], [3.75, 5.485, 20.593], [8.937, 3.755, 24.035], [6.274, 2.007, 22.936], [7.445, 3.673, 20.34], [10.083, 5.506, 24.458], [7.698, 7.152, 20.303], [3.729, 9.143, 20.138], [5.156, 3.756, 22.644], [2.432, 0.254, 22.444], [9.548, -0.056, 19.667], [1.022, 5.508, 22.932], [2.391, 9.01, 24.405], [3.684, 3.754, 24.032], [7.642, 2.009, 24.414], [7.684, 3.752, 22.451], [7.067, 0.388, 18.405], [2.449, 3.803, 20.237], [10.465, 5.684, 19.048], [7.684, 0.262, 22.451], [1.211, 1.958, 20.854], [7.683, 7.256, 22.45], [4.832, 9.006, 24.456], [3.684, 0.255, 24.03], [6.274, 3.907, 18.739], [6.271, 5.505, 22.934], [9.914, 1.595, 17.227], [3.686, 7.255, 24.034], [7.641, 9.01, 24.405], [6.888, 9.022, 20.686], [2.434, 3.758, 22.446], [1.283, 8.984, 20.809], [8.936, 7.256, 24.034], [10.085, 2.005, 24.455], [10.405, 0.256, 22.64], [8.739, 5.223, 19.936], [1.51, 0.288, 18.76], [4.832, 2.004, 24.458], [3.54, 2.105, 19.859], [2.319, 6.335, 16.155], [2.696, 0.366, 20.386], [7.642, 5.508, 24.407], [6.557, 6.921, 18.692], [8.79, 2.305, 19.888], [2.434, 7.256, 22.45], [1.021, 9.007, 22.93], [8.937, 0.256, 24.035], [0.183, 8.954, 16.951], [3.666, 2.439, 12.728], [8.393, 7.422, 15.113], [9.378, 7.633, 19.437], [5.21, 9.09, 17.974], [5.765, 3.814, 12.938], [4.954, 0.839, 13.853], [4.531, 2.508, 16.761], [0.164, 7.269, 15.639], [7.395, 1.939, 13.648], [4.224, 5.778, 14.231], [9.96, 5.748, 17.16], [1.127, 0.345, 15.29], [7.323, 2.598, 16.136], [3.757, 6.986, 18.476], [0.748, 3.726, 19.011], [7.578, 5.237, 16.545]]}, "run_times": ["melt and quench of 2 cells with the learned potential PET-MAD, 64 runs (161 atoms): 1,944 to 5,264 s each on 4 vCPUs (AMD EPYC, Intel Xeon).", "r²SCAN relaxation in VASP, 128 runs (161 atoms): 1,142 to 6,429 s each on 16 vCPUs (AMD EPYC, Intel Xeon).", "HSE06 single point in VASP, 4 runs (161 atoms): 1,401 to 2,580 s each on 16 vCPUs (AMD EPYC)."]}